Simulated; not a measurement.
{"material": "an amorphous solid of 12.2% Y₂O₃, 22.0% Al₂O₃, 65.8% SiO₂ by moles", "nominal_atomic_percent": {"Al": 11.94, "O": 63.57, "Si": 17.87, "Y": 6.61}, "how_its_cells_were_made": "The learned potential PET-MAD-S 1.6 cooled 6 melts of about 99 atoms (starting temperature 3600 to 4300 K) at 79 to 94 K/ps, with its pressure corrected to DFT's, to 45% of their starting temperature, and then to 300 K in a few ps. VASP, in r²SCAN+rVV10 without spin, then relaxed each glass's atoms and volume at 0 K. Springs kept the hot anions from pairing. So fast a quench leaves more disorder than a real glass has, and the composition may really crystallise or unmix.", "cell": "Number 5 of 6. One cell's values scatter about the glass's.", "atoms_in_the_cell": {"Al": 11, "O": 63, "Si": 18, "Y": 7}, "structure": {"method": "A learned potential's quench, last relaxed in r²SCAN+rVV10 by our DFT code.", "cubic_cell_side_angstrom": 10.801, "positions_angstrom": {"Al": [[3.12, 0.34, 1.83], [1.86, 8.42, 1.61], [3.17, 4.68, 0.85], [7.71, 6.91, 2.29], [3.37, 9.6, 6.82], [5.84, 0.13, 5.39], [0.4, 5.86, 0.74], [2.36, 5.92, 8.81], [9.47, 10.52, 8.66], [3.02, 6.44, 5.44], [9.56, 3.31, 1.8]], "O": [[10.77, 9.43, 8.93], [7.78, 4.81, 4.72], [3.9, 7.94, 6.47], [7.16, 10.1, 1.8], [1.8, 2.53, 9.43], [5.71, 8.17, 8.41], [6.23, 1.79, 0.92], [9.7, 0.45, 7.09], [3.87, 3.31, 0.05], [1.75, 5.13, 5.12], [0.8, 7.11, 1.94], [7.27, 0.72, 6.22], [5.77, 6.02, 6.96], [1.97, 5.54, 10.66], [7.4, 5.52, 10.26], [4.09, 6.49, 3.99], [9.27, 0.47, 4.54], [0.18, 2.22, 2.08], [3.11, 0.74, 0.18], [7.53, 2.32, 9.08], [7.77, 9.9, 8.56], [4.25, 1.61, 8.81], [3.59, 7.96, 1.69], [10.12, 2.98, 8.61], [8.25, 3.01, 2.9], [8.25, 7.61, 0.82], [7.15, 5.28, 2.23], [1.93, 8.7, 10.66], [8.93, 3.22, 0.2], [8.36, 7.44, 8.87], [9.03, 2.76, 5.86], [8.78, 7.31, 3.59], [3.91, 6.82, 9.19], [1.73, 7.5, 4.78], [6.33, 9.63, 4.29], [2.59, 1.63, 2.84], [3.28, 5.78, 7.16], [10.05, 6.22, 10.23], [1.39, 2.86, 6.82], [5.96, 7.78, 2.48], [4.82, 10.38, 2.03], [2.79, 9.53, 8.51], [10.32, 4.9, 2.0], [7.87, 4.63, 7.34], [4.54, 5.61, 1.43], [0.99, 4.87, 8.33], [1.9, 9.92, 5.85], [5.52, 4.15, 8.76], [3.48, 3.26, 5.21], [7.63, 8.21, 6.53], [4.83, 10.52, 6.72], [5.85, 3.34, 6.27], [5.13, 1.38, 4.51], [1.88, 10.01, 2.33], [2.16, 4.22, 2.2], [1.33, 7.35, 8.47], [10.49, 8.13, 6.28], [9.5, 0.82, 9.98], [9.97, 5.28, 5.93], [0.02, 9.23, 4.1], [1.03, 2.84, 4.31], [5.66, 3.72, 3.65], [5.75, 10.33, 10.32]], "Si": [[8.67, 4.32, 5.97], [0.88, 3.26, 8.32], [7.2, 4.14, 3.36], [8.83, 1.17, 5.94], [5.03, 2.92, 4.92], [1.55, 2.86, 2.72], [1.41, 8.84, 9.13], [3.28, 2.03, 9.98], [6.21, 4.51, 7.39], [8.47, 6.66, 10.35], [6.02, 9.43, 2.75], [4.46, 6.82, 2.49], [9.04, 2.32, 9.67], [6.13, 0.25, 0.9], [1.94, 3.58, 5.48], [4.58, 6.9, 7.63], [7.3, 8.42, 8.05], [0.9, 8.73, 5.37]], "Y": [[6.36, 3.76, 10.66], [4.21, 8.75, 10.19], [10.77, 6.18, 3.88], [8.71, 9.01, 4.94], [10.19, 6.48, 7.79], [6.12, 0.82, 8.36], [0.53, 0.46, 3.7]]}}, "density": {"method": "The volume that VASP's r²SCAN+rVV10 gave after the learned potential's quench.", "known_error": "It was 4% from the measured density (root mean square) in 45 oxide glasses and dense films.", "g_per_cm3": 3.21}, "thermal_conductivity": {"method": "Calculated by the harmonic theory of Allen and Feldman, in r²SCAN+rVV10 without spin, by our plane-wave PAW DFT code. That relaxed the cell's atoms again at its volume, to 0.003 eV/Å, and found its force constants by perturbation theory, at 500 eV and Γ. They were interpolated to 4×4×4 wavevectors, with the long-ranged forces of the Born charges. A mode's diffusivity sums its couplings to the others by the heat flux, and we gave that sum's delta function a Gaussian's standard deviation of 1.4 meV, which is four spacings of the lower half of the modes. The modes have Bose–Einstein statistics, and the structure is frozen at every temperature. Anharmonicity, the long free paths of sound waves, any electrons' heat and a film's interfaces are left out.", "known_error": "It usually reads low, and it failed its check on films. For about 55 bulk oxide glasses at room temperature, it gave a median 0.8 of the measured value, and 0.65 to 1.1 for eight in ten. About a quarter of those were measured as diffusivities, which we multiplied by our own heat capacities. For 19 oxide and nitride films the median was 0.8 too, but that range was 0.5 to 1.6, and it predicted the changes between one laboratory's films no better than assuming none. In–Zn and In–Ga–Zn oxides read 0.45 to 0.75, and no oxide of Hf or Zr could be checked. Other temperatures are nearly unchecked, and the cold values can be much lower still, as Si₃N₄'s was at 100 K.", "at_300_k_w_per_m_k": 0.922, "along_x_y_and_z_at_300_k_w_per_m_k": [0.952, 0.879, 0.934], "by_temperature_w_per_m_k": {"100 K": 0.456, "150 K": 0.637, "200 K": 0.764, "250 K": 0.854, "300 K": 0.922, "400 K": 1.01, "500 K": 1.07, "600 K": 1.1}}, "dielectric_response": {"method": "Perturbation theory in r²SCAN+rVV10 by our DFT code, on a shifted 2×2×2 mesh, with the ions' part from the harmonic modes at Γ. One soft mode can dominate that part in a cell.", "known_error": "These weren't themselves checked against measurements. In 356 oxide cells both constants were a median 2% above those of a method in VASP, whose static constant erred by about 25% against measured oxides. That one was 1.6 to 1.8 times too high for five of nine films with much La or Zr, and only 0.4 to 0.6 of the four highest measured constants, those of Nb₂O₅, SrTa₂O₆, LaLuO₃ and a bismuth borate.", "electronic_dielectric_constant": 2.72, "static_dielectric_constant": 7.63, "mean_born_charges_e": {"Al": 2.74, "O": -1.8, "Si": 3.19, "Y": 3.64}}, "run_times": ["r²SCAN+rVV10 relaxation, perturbation theory with a field and Allen–Feldman sums in our DFT code (99 atoms): 421 s on 16 vCPUs (AMD EPYC)."]}